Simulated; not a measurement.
{"formula": "YSc6Zr2", "space_group": "P-6m2", "property": "a calculation that gave no result", "of": {"calculation": "magnetocrystalline anisotropy", "settings": {"functional": "r2SCAN", "self-consistent": false}}, "method": {"name": "magnetocrystalline anisotropy, for the crystal as relaxed in r²SCAN", "program": "dft"}, "notes": ["The remaining notes are on the crystal's structure and ground state.", "r²SCAN can give a metal moments that are too large, or that the real one lacks, and can choose the wrong order."], "caution": "The crystal's structure or ground state is in some doubt; see the notes after the results.", "structure": {"cell": {"a": 3.319, "c": 24.154}, "sites": [["Y", "1a", 0, 0, 0], ["Sc", "2g", 0, 0, 0.2282], ["Sc", "2g", 0, 0, 0.4369], ["Sc", "2h", "1/3", "2/3", 0.1189], ["Zr", "2h", "1/3", "2/3", 0.3334]], "relaxed_in": "r²SCAN", "starting_structure": "a calculated one from the Alexandria database"}, "ground_state": {"method": "r²SCAN", "program": "dft", "energy_above_hull_meV_per_atom": 67, "magnetic_order": "ferrimagnetic", "kind_of_order_is_decided_in_this_method": false}, "notes_on_the_results": {"notes": ["The anisotropy is not settled, since the spins' response to spin–orbit coupling could not be solved.", "The remaining notes are on the crystal's structure and ground state.", "The magnetic order is undecided, since the lowest states are too close to rank with confidence.", "In its magnetic order, a distortion shifts atoms by up to 0.02 Å, which is averaged out in the structure that is given."]}, "run_times": {"this_calculation": ["r²SCAN single point with force-theorem magnetic anisotropy, stopped by an error (9 atoms, 225 k-points, spin-polarised): 39 s on 16 vCPUs (AMD EPYC)."]}}